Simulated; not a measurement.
{"formula": "SrAg2VS4", "space_group": "I222", "property": "magnetic moments under pressure", "method": {"name": "r²SCAN, from cells of slightly less and more volume with the shape and atoms relaxed, at 0 K", "program": "dft", "known_error": "In our tests of r²SCAN on three strongly magnetic metals, the net moment's fall with pressure was within 12% of the measured one in two of them, but three times too small in YFe₂, and in 29 crystals whose d ln m/d ln V was 1 or more, another meta-GGA found no magnetic order in half, and typically differed by a factor of two in the rest."}, "notes": ["The remaining notes are on the crystal's structure and ground state.", "Without a U, r²SCAN can turn an insulating sulfide or selenide with moments into a metal, as r²SCAN did GaV₄S₈ in our tests, though most such metals had no gap in HSE06 either.", "r²SCAN can give a metal moments that are too large, or that the real one lacks, and can choose the wrong order."], "structure": {"cell": {"a": 6.669, "b": 6.941, "c": 7.666}, "sites": [["Ag", "4i", 0, 0, 0.3054], ["Sr", "2b", 0.5, 0, 0], ["V", "2d", 0, 0.5, 0], ["S", "8k", 0.1875, 0.3057, 0.8346]], "relaxed_in": "r²SCAN", "starting_structure": "a calculated one from the Alexandria database"}, "values": {"log_moment_slope_with_log_volume": -0.54, "hydrostatic_bulk_modulus_GPa": 49.1}, "ground_state": {"method": "r²SCAN", "program": "dft", "energy_above_hull_meV_per_atom": 50, "magnetic_order": "ferromagnetic"}, "notes_on_the_results": {"notes": ["With 2% less and more volume (steps of 0.02 in ln V), and the shape and atoms relaxed, in the same magnetic order, the pressure changes by +1.04 and −0.92 GPa, which is a bulk modulus of 49.1 GPa. Each 1% of volume changes a by 0.12%, b by 0.36% and c by 0.52%.", "The integral of the spin density's size, which is 0.21 μB per atom, changes by +0.90% when squeezed and by −1.28% when stretched, so d ln m/d ln V is −0.54. The net moment changes by +0.004 and −0.003 μB per formula unit.", "The remaining notes are on the crystal's structure and ground state.", "The crystal's relaxation began in space group I-42m with 8 atoms in the primitive cell, and didn't keep that symmetry.", "The ground state's Fermi level lies about 0.5 eV below a gap of about 0.4 eV, with 1 hole between them for every 8 atoms."]}, "run_times": {"this_property": ["r²SCAN relaxation in a fixed cell, 7 runs (32 atoms, 128 k-points, spin-polarised): from 3.4 min (2 steps) to 11 min (4 steps) on 16 vCPUs, summing to 41 min."]}}